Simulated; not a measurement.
{"formula": "VO2", "space_group": "I4/m", "property": "electronic permittivity and Born charges", "method": {"name": "HSE06 perturbation theory, with the ions held, on the structure from r²SCAN+U (U = 1 eV on V), in its magnetic order", "program": "dft", "known_error": "In our tests of HSE06 on 15 magnetic insulators, beside four in which it gave no value or didn't finish, the electronic permittivity was typically 6% from the measured one, and no crystal's mean error was much over 10%, except in two compounds of Eu, whose values were 20 and 51% too high."}, "notes": ["The indices and the reflectance, at normal incidence, hold well below the gap and above the vibrations, and the polarisability is by Clausius and Mossotti's relation. A single permittivity is a mean over directions, and the single index and the reflectance follow from the mean electronic permittivity. The principal indices are listed lowest first, and the birefringence is their spread.", "Tensors have x along a and y in the plane of a and b, and a Born tensor is that of the atom at its site's listed position, with a row for each direction of the field. An element's sites are numbered in the structure's order.", "The structure's stability wasn't tested in HSE06.", "The remaining notes are on the crystal's structure and ground state.", "r²SCAN+U can choose the wrong magnetic order, or give one to a crystal that really has none.", "A U can give moments to a compound with one d electron that really has none, as it does the metal SrVO₃, and VO₂, whose ions really pair."], "caution": "Some of these results are doubtful; see the notes after them.", "structure": {"cell": {"a": 9.791, "c": 3.011}, "sites": [["V", "8h", 0.1509, 0.3306, 0], ["O", "8h", 0.1591, 0.7923, 0], ["O", "8h", 0.1665, 0.5294, 0]], "relaxed_in": "r²SCAN+U (U = 1 eV on V)", "starting_structure": "a calculated one from the Alexandria database"}, "values": {"electronic_permittivity": 5.25, "refractive_index": 2.29, "principal_refractive_indices": [2.261, 2.261, 2.352], "birefringence": 0.091, "reflectance_below_the_gap": 0.154, "electronic_polarisability_Å3_per_formula_unit": 5.05, "electronic_permittivity_tensor": [[5.11, 0, 0], [0, 5.11, 0], [0, 0, 5.53]], "born_charges_e": [{"site": "V", "mean": 5.2, "tensor": [[4.28, -1.53, 0], [-1.56, 5.74, 0], [0, 0, 5.57]]}, {"site": "O1", "mean": -2.28, "tensor": [[-2.52, -1.33, 0], [-1.41, -2.03, 0], [0, 0, -2.28]]}, {"site": "O2", "mean": -2.92, "tensor": [[-1.05, -0.31, 0], [-0.2, -4.42, 0], [0, 0, -3.29]]}]}, "measured": ["Measured on VO2 (P21/c): electronic permittivity 9.7.", "Measured on VO2 (P21/c): refractive index 2.76 (at 3400 nm).", "Measured on VO2 (P21/c): refractive index 2.59."], "ground_state": {"method": "r²SCAN+U", "program": "dft", "energy_above_hull_meV_per_atom": 60, "magnetic_order": "ferromagnetic"}, "notes_on_the_results": {"notes": ["Where the gap without exact exchange is narrow or closed, as it is here, HSE06's electronic permittivity can be far off.", "The remaining notes are on the crystal's structure and ground state.", "The crystal lies 60 meV per atom above another structure of this formula, one from our own calculations in space group P2_1/c.", "Another structure of this formula, a measured one (COD 3000344) in space group P2_1/c, lies 51 meV per atom below the crystal.", "The gap depends on the magnetic order: on the k-points of the final runs in r²SCAN+U, an order with opposed spins at +7.9 meV per V has a gap about 0.4 eV wider than the given order's."]}, "run_times": {"this_property": ["HSE06 single point (12 atoms, 81 k-points, spin-polarised): 88 s on 16 vCPUs (AMD EPYC).", "HSE06 DFPT permittivity and Born charges with their ground state (12 atoms, 81 k-points, further k-points of its own for the field's response, spin-polarised): 5.5 min on 32 vCPUs (Intel Xeon).", "Together these used 3.3 vCPU-hours."]}}